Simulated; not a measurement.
{"formula": "La4IrAu", "space_group": "P2_1/m", "property": "orbital make-up of the electronic states", "method": {"name": "r²SCAN, with Löwdin's projections of the states", "program": "our DFT code", "known_error": "In our tests on 61 crystals, our DFT code and VASP agreed within 0.05 eV on a centre and 1 point on a share nine times in ten, but another choice of orbitals often changes a share by 10 to 60% of itself, and typically moves a centre by 0.1 eV, or by 0.3 for an early metal's d and 0.7 for a metal's p."}, "notes": ["Our DFT code projects the states on free atoms' orbitals, made orthogonal by Löwdin's method, and our own script averages over energy, so counts and shares are approximate.", "A shell's centre is the mean energy of the middle 80% of its filled states, over all its element's atoms, and its marks are the means around their 10% and 90% points. Its count includes its share of the bonds, so a formally empty shell has one too.", "Energies are from the Fermi level, and states are counted down to −12 eV, or −17 for La 5d. A shell may have gaps between its marks, so its centre is a mean and needn't be a level. Weight in a distant band can pull a mark far out, and the centre too.", "Densities of states are of both spins, and are converged to about 5%, except beside narrow peaks and in dips. Those at the Fermi level are averaged over about 0.1 eV, so beside a steep edge they take in its tail.", "The rest of the states lies in shells that aren't named, such as most elements' outer s, or in no orbital, as between the atoms. Most metals' empty p shells aren't projected on, so their neighbours' counts and shares take in part of that weight.", "The d shell of La is wide enough to take in part of the neighbours' states, so its weight in the filled states and at the Fermi level can be too high.", "The f shell of La is empty in the free atom, so its count is mixed in from other states, and its weight in the filled states and at the Fermi level depends much on the projection.", "These states are calculated without spin–orbit coupling, which would split Au 5d and Ir 5d."], "structure": {"cell": {"a": 6.595, "b": 7.188, "c": 8.194, "beta": 108.79}, "sites": [["La", "2e", 0.0669, 0.25, 0.406], ["La", "2e", 0.068, 0.25, 0.877], ["La", "4f", 0.4891, 0.0042, 0.2655], ["Ir", "2e", 0.7439, 0.25, 0.5619], ["Au", "2e", 0.7236, 0.25, 0.0574]], "relaxed_in": "r²SCAN", "starting_structure": "a calculated one from the Alexandria database"}, "values": {"filled_shells": {"La 5d": {"electrons_per_atom": 2.2, "centre_eV": -1.65, "lower_mark_eV": -4.3, "upper_mark_eV": -0.2}, "La 4f": {"electrons_per_atom": 0.2, "centre_eV": -1.77, "lower_mark_eV": -4.1, "upper_mark_eV": -0.2}, "Ir 5d": {"electrons_per_atom": 7.9, "centre_eV": -2.73, "lower_mark_eV": -3.1, "upper_mark_eV": -2.3}, "Au 5d": {"electrons_per_atom": 9.5, "centre_eV": -5.02, "lower_mark_eV": -5.2, "upper_mark_eV": -4.8}}, "states_at_the_fermi_level_per_eV_per_atom": 1.1, "mean_states_per_eV_per_atom_in_ranges_from_the_fermi_level": {"−1.5 to 0 eV": 0.84, "−0.3 to 0 eV": 1.03, "0 to 0.3 eV": 1.06, "0 to 1.5 eV": 1.32}, "shares_at_the_fermi_level_percent": {"La 5d": 73, "La 4f": 7, "Ir 5d": 4, "Au 5d": 1, "the rest": 15}, "states_at_the_fermi_level_per_eV_per_atom_of_its_element": {"La 5d": 1.2, "La 4f": 0.11, "Ir 5d": 0.29, "Au 5d": 0.081}}, "ground_state": {"method": "r²SCAN", "program": "our DFT code", "energy_above_hull_meV_per_atom": 44, "magnetic_order": "none"}, "repeats": [{"of": "the analysis of the shells", "report": ["Our own script projected VASP's r²SCAN states of our DFT code's structure on free atoms' orbitals, made orthogonal by Löwdin's method, so counts and shares are approximate.", "Filled states per atom, of the shells that this analysis covers, with their centre, and in brackets their mean energies around the 10% and the 90% mark: La 5d, 2.2 electrons at −1.65 eV (−4.27 to −0.19); La 4f, 0.2 electrons at −1.81 eV (−4.11 to −0.16); Ir 5d, 7.9 electrons at −2.73 eV (−3.10 to −2.31); Au 5d, 9.5 electrons at −5.04 eV (−5.24 to −4.79).", "Energies are from the Fermi level, and states are counted down to −12 eV, or −17 for La 5d. A shell may have gaps between its marks, and a little weight in a distant band can pull either one far out. The d shell of La is wide enough to take in part of its neighbours' states, so its count can be too high. The f shell of La is empty in the free atom, so what is counted in it is mixed in from other states, and depends much on the projection."]}, {"of": "the analysis of the Fermi level", "report": ["Our own script projected VASP's r²SCAN states of our DFT code's structure on free atoms' orbitals, made orthogonal by Löwdin's method, so counts and shares are approximate.", "States at the Fermi level, per eV and per atom of each element: La 5d 1.211, La 4f 0.117, Ir 5d 0.286 and Au 5d 0.080. So the states there are 73% La 5d, 7% La 4f, 4% Ir 5d, 1% Au 5d and 14% in other orbitals. The d shell of La is wide enough to take in part of its neighbours' states, so its share can be too high. The f shell of La is empty in the free atom, so its share depends much on the projection.", "All the states, of both spins, per eV and atom: 1.103 at the Fermi level. Below it they average 1.020 over 0.3 eV and 0.840 over 1.5 eV, and above it 1.059 and 1.303.", "Within 1.5 eV of the Fermi level, and averaged over about 0.1 eV, that density is highest (2.05) at the upper end of that range. It is lowest (0.37) at the lower end of that range."]}], "notes_on_the_results": {"notes": ["Within 1.5 eV of the Fermi level the density of states, per eV and atom and averaged over about 0.1 eV, is highest (2.10) at +1.45 eV. Within 1.5 eV of the Fermi level it is lowest (0.37) at the lower end of that range."]}, "run_times": {"this_property": ["Our DFT code, r²SCAN single point with density of states (12 atoms, 150 k-points, 891-point k-mesh for the density of states): 57 s on 16 vCPUs (AMD EPYC)."]}}